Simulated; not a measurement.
{"formula": "SiC", "space_group": "R3m", "property": "thermal expansion", "method": {"name": "the quasi-harmonic approximation to first order (Grüneisen's relation), by finite displacements in r²SCAN", "program": "The DFT code for the forces and stresses, with our own scripts for the phonons and their sums", "known_error": "In our test of r²SCAN on 31 insulators without moments, mostly simple and all bonded in three dimensions, the mean coefficient near 300 K was typically 9% from the measured one, and nine in ten were within 20%, while the seven whose axes were compared, all uniaxial, were typically 1 × 10⁻⁶/K off along an axis and 4 at worst, which a crystal that expands more may exceed."}, "notes": ["The phonons are frozen waves at 7 special wavevectors, in supercells of up to 40 atoms, with the crystal pulled and pushed by up to 0.8%.", "The modes and the stiffness are kept as at 0 K, so above 300 K a real crystal's coefficient usually rises further than these do.", "The full quasi-harmonic approximation, which lets the crystal soften as it swells and here, as a simplification, takes each frequency as a straight line in the strain, tends to overshoot in insulators.", "The listed modes are at the volume of 0 K, and their Grüneisen parameters are for pressure from all sides. A single mode's is less sure than a group's, above all at a low frequency.", "Left out are defects, melting and other changes of phase, and any anharmonicity beyond the modes' shift with strain.", "A mean coefficient is over the directions, and at one temperature unless a range is named. The bulk moduli are Reuss's bound. Those at 0 and 300 K are the static lattice's at those temperatures' volumes, so they have only the softening that comes from swelling. The modes are grouped by frequency, and their Grüneisen parameters are weighted by heat capacity. Those, the thermal pressures and any compliances are at the volume of 0 K with zero-point motion, and the mean coefficient is the thermal pressure over three times the modulus there.", "Wavevectors q are in the reciprocal axes of the conventional cell.", "The remaining notes are on the crystal's structure and ground state.", "The gap in r²SCAN is typically 20 to 30% too narrow, by our tests."], "values": {"mean_linear_expansion_at_300_K_1e-6_per_K": 2.4, "expansion_by_axis_at_300_K_1e-6_per_K": {"a": 2.4, "b": 2.4, "c": 2.5}, "thermal_pressure_by_axis_at_300_K_MPa_per_K": {"a": 1.6, "b": 1.6, "c": 1.6}, "compliances_at_0_K_per_TPa": {"S11 + S12": 1.64, "S13": -0.14, "S33": 1.8}, "mean_linear_expansion_by_temperature_1e-6_per_K": {"100 K": 0.2, "200 K": 1.2, "300 K": 2.4, "400 K": 3.3, "500 K": 3.9, "700 K": 4.6, "1000 K": 5.0, "1300 K": 5.2}, "mean_linear_expansion_from_300_to_1000_K_1e-6_per_K": 4.2, "fully_quasi_harmonic_expansion_at_300_K_1e-6_per_K": 2.4, "mean_gruneisen_parameter_at_300_K": 0.75, "mean_frequency_by_third_of_the_modes_cm-1": {"lowest": 327, "middle": 639, "highest": 826}, "gruneisen_parameter_by_third_of_the_modes": {"lowest": 0.4, "middle": 1.1, "highest": 1.2}, "part_of_mean_expansion_by_third_of_the_modes_1e-6_per_K": {"lowest": 0.6, "middle": 1.0, "highest": 0.8}, "thermal_pressure_at_300_K_MPa_per_K": 1.6, "zero_point_swelling_percent_of_volume": 0.8, "volume_at_300_K_Å3_per_atom": 10.42, "density_at_300_K_g_per_cm3": 3.19, "static_bulk_modulus_GPa": 228, "bulk_modulus_at_0_K_GPa": 222, "bulk_modulus_at_300_K_GPa": 221, "heat_capacity_at_constant_pressure_at_300_K_J_per_K_mol_atoms": 13.4, "specific_heat_at_300_K_J_per_g_K": 0.671, "calculated_wavevectors": [{"at": "q = (0, 0, 3/2)", "percent_of_zone": 6.2, "modes_as_cm-1_and_gruneisen_parameter": [[93, 0.2], [93, 0.2], [95, 0.3], [95, 0.3], [173, 1.13], [173, 1.12], [226, 0.06], [226, 0.06], [231, 0.12], [231, 0.12], [271, -0.02], [271, -0.02], [466, 1.06], [473, 1.07], [610, 0.99], [761, 1.32], [761, 1.32], [768, 1.26], [768, 1.26], [775, 1.24], [775, 1.24], [790, 1.15], [790, 1.15], [790, 1.14], [790, 1.14], [837, 1.13], [896, 1.09], [901, 1.08], [955, 1.08], [958, 1.07]]}, {"at": "q = (0, 1/4, 5/4)", "percent_of_zone": 25.0, "modes_as_cm-1_and_gruneisen_parameter": [[225, 0.27], [227, 0.2], [230, 0.32], [238, 0.37], [305, 0.28], [309, 0.23], [339, 0.18], [350, 0.56], [377, 0.75], [382, 0.84], [407, 1.0], [436, 0.62], [481, 0.98], [493, 0.99], [550, 0.97], [753, 1.39], [759, 1.34], [762, 1.3], [766, 1.33], [769, 1.26], [772, 1.28], [776, 1.24], [779, 1.26], [779, 1.23], [784, 1.27], [854, 1.2], [879, 1.11], [889, 1.1], [924, 1.08], [930, 1.08]]}, {"at": "q = (1/4, 0, 1)", "percent_of_zone": 12.5, "modes_as_cm-1_and_gruneisen_parameter": [[211, 0.17], [217, 0.26], [246, 0.32], [254, 0.42], [291, 0.24], [320, 0.26], [338, 0.18], [344, 0.56], [380, 0.87], [382, 0.75], [407, 0.95], [436, 0.62], [472, 0.99], [504, 0.97], [547, 0.97], [753, 1.39], [759, 1.35], [763, 1.3], [766, 1.32], [768, 1.26], [773, 1.28], [776, 1.25], [777, 1.28], [779, 1.23], [785, 1.27], [855, 1.19], [875, 1.12], [892, 1.1], [924, 1.08], [929, 1.08]]}, {"at": "q = (1/2, 0, 1/2)", "percent_of_zone": 6.2, "modes_as_cm-1_and_gruneisen_parameter": [[271, -0.03], [295, 0.09], [320, 0.17], [322, 0.19], [336, 0.29], [370, 0.21], [370, 0.21], [386, 0.53], [392, 0.34], [420, 0.49], [555, 0.95], [561, 0.95], [591, 0.98], [610, 0.87], [623, 0.92], [752, 1.37], [755, 1.44], [756, 1.42], [758, 1.37], [761, 1.38], [761, 1.37], [762, 1.36], [765, 1.31], [776, 1.29], [785, 1.26], [833, 1.16], [838, 1.18], [844, 1.16], [853, 1.15], [854, 1.16]]}, {"at": "q = (0, 1/2, 1)", "percent_of_zone": 12.5, "modes_as_cm-1_and_gruneisen_parameter": [[287, 0.06], [288, 0.06], [312, 0.25], [318, 0.19], [350, 0.21], [352, 0.22], [370, 0.31], [376, 0.2], [414, 0.46], [416, 0.55], [556, 0.99], [561, 0.89], [591, 1.01], [604, 0.88], [625, 0.9], [753, 1.4], [755, 1.45], [756, 1.41], [760, 1.35], [760, 1.41], [764, 1.33], [764, 1.35], [764, 1.32], [775, 1.28], [785, 1.26], [831, 1.16], [838, 1.18], [846, 1.14], [851, 1.18], [855, 1.15]]}, {"at": "q = (1/4, 1/4, 3/4)", "percent_of_zone": 25.0, "modes_as_cm-1_and_gruneisen_parameter": [[308, 0.14], [320, 0.22], [338, 0.26], [375, 0.39], [380, 0.51], [394, 0.51], [406, 0.59], [423, 0.56], [443, 0.53], [459, 0.5], [491, 0.96], [524, 0.97], [540, 0.96], [552, 0.94], [559, 0.93], [736, 1.33], [741, 1.39], [750, 1.37], [752, 1.38], [756, 1.36], [765, 1.37], [768, 1.36], [775, 1.31], [799, 1.29], [800, 1.3], [846, 1.23], [848, 1.21], [856, 1.17], [865, 1.14], [872, 1.14]]}, {"at": "q = (1/4, 1/4, 3/2)", "percent_of_zone": 12.5, "modes_as_cm-1_and_gruneisen_parameter": [[308, 0.15], [319, 0.24], [350, 0.26], [358, 0.31], [386, 0.55], [396, 0.58], [401, 0.55], [420, 0.53], [444, 0.54], [466, 0.48], [504, 0.95], [508, 0.98], [535, 0.98], [555, 0.93], [562, 0.94], [735, 1.32], [742, 1.4], [751, 1.37], [753, 1.39], [756, 1.36], [765, 1.35], [768, 1.36], [774, 1.31], [799, 1.28], [800, 1.3], [846, 1.23], [848, 1.19], [854, 1.19], [868, 1.14], [871, 1.13]]}]}, "measured": ["Measured on SiC (phase not stated): Grüneisen parameter 0.76 (300 K).", "Measured on SiC (phase not stated): Grüneisen parameter 0.76 (high-temperature value, thermal expansion).", "Measured: bulk modulus 224 GPa (15R, XRD).", "Measured: density 3.21 g/cm³ (15R).", "Measured on SiC (6H, P63mc): heat capacity 27.6 J/(mol K) (300 K).", "Measured on SiC (phase not stated): heat capacity 27 J/(mol K) (300 K).", "Measured on SiC (hexagonal, alpha, P63mc): heat capacity 26.69 J/(mol K) (298.15 K).", "Measured on SiC (α, P63mc): linear thermal expansion coefficient 4.8 10⁻⁶/K (ceramic, 298 to 1273 K).", "Measured on SiC (6H, P63mc): linear thermal expansion coefficient 4.3 10⁻⁶/K (in the basal plane).", "Measured on SiC (α, hexagonal, P63mc): linear thermal expansion coefficient 4.8 10⁻⁶/K (single crystal, along c, 293 to 1073 K).", "Measured on SiC (α, P63mc): linear thermal expansion coefficient 4.3 10⁻⁶/K (particles).", "Measured on SiC (6H, P63mc): linear thermal expansion coefficient 4.5 10⁻⁶/K (in the basal plane, 300 to 1350 K).", "Measured on SiC (α, P63mc): linear thermal expansion coefficient 4.2 10⁻⁶/K (298 to 973 K, pressureless-sintered dense commercial ceramic).", "Measured on SiC (6H, P63mc): linear thermal expansion coefficient 4.2 10⁻⁶/K (in the basal plane).", "Measured on SiC (6H, P63mc): linear thermal expansion coefficient 4.68 10⁻⁶/K (along c).", "Measured on SiC (P3m1): volume 10.35 Å³/atom (diffraction).", "Measured on SiC (P3m1): volume 10.34 Å³/atom (diffraction)."], "structure": {"cell": {"a": 3.078, "c": 37.775}, "sites": [["Si", "3a", 0, 0, 0], ["Si", "3a", 0, 0, 0.1334], ["Si", "3a", 0, 0, 0.2668], ["Si", "3a", 0, 0, 0.5334], ["Si", "3a", 0, 0, 0.7334], ["C", "3a", 0, 0, 0.05], ["C", "3a", 0, 0, 0.1833], ["C", "3a", 0, 0, 0.3167], ["C", "3a", 0, 0, 0.5835], ["C", "3a", 0, 0, 0.7835]], "relaxed_in": "r²SCAN", "starting_structure": "a calculated one from the Materials Project"}, "ground_state": {"method": "r²SCAN", "program": "dft", "energy_above_hull_meV_per_atom": 0, "magnetic_order": "none"}, "notes_on_the_results": {"notes": ["As a check, a set that samples the zone more coarsely (2 special wavevectors, in supercells of up to 40 atoms) gives a mean coefficient of 2.5 × 10⁻⁶/K and a mean Grüneisen parameter of 0.77, both at 300 K. Along an axis the two sets' coefficients differ by up to 0.1 × 10⁻⁶/K. Both sets were chosen by the learned potentials PET-OMAD and PET-MAD, which give 2.5 and 2.6 × 10⁻⁶/K for the mean coefficient at 300 K, on structures that the potentials relaxed and DFT didn't.", "In the coarser set of wavevectors, the Grüneisen parameters of the groups of modes differ by up to 0.04, and their mean frequencies by up to 3%.", "Modes with a negative Grüneisen parameter cancel under 1% of what the rest adds to the mean coefficient. In the coarser set that share is 0%.", "In DFT the crystal has no imaginary mode at the wavevectors that were calculated for these numbers, near the volume that zero-point motion gives it. It is stable throughout the zone in the learned potentials PET-OMAD, PET-MAD and PET-OMat, on structures that the potentials relaxed and DFT didn't.", "A separate calculation of its harmonic spectrum, by frozen waves, found no imaginary mode at its own wavevectors."]}, "run_times": {"this_property": ["The learned potential PET-OMAD, relaxation, and quasi-harmonic phonons in supercells (10-atom unit cell): 2.2 min on 4 vCPUs (Intel Xeon).", "The learned potential PET-MAD, relaxation, and quasi-harmonic phonons in supercells (10-atom unit cell): 3.1 min on 4 vCPUs (Intel Xeon).", "The learned potential PET-OMat, relaxation, and quasi-harmonic phonons in supercells (10-atom unit cell): 2.2 min on 4 vCPUs (Intel Xeon).", "r²SCAN single point, 28 runs (10 atoms, 200 k-points): 4 to 8 s each on 4 vCPUs, summing to 2.5 min.", "r²SCAN single point, 540 runs: from 4 s (20 atoms, 80 k-points) to 25 s (40 atoms, 40 k-points) on 16 vCPUs, summing to 81 min.", "Together these used 22 vCPU-hours."]}}